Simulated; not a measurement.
{"formula": "C3H8ClNO2", "space_group": "P2_12_12_1", "property": "relaxed structure and formation energy", "method": {"name": "r²SCAN+rVV10", "program": "dft", "known_error": "On molecular and organic crystals with hydrogen in our tests, none with a Hubbard U, it put 14 formation energies 0.1 eV per atom below their measured enthalpies, and made volumes 5% too small, on average. Its competing phases and elements may have used any of our builds. Put on one zero, their energies agreed within 0.13 meV per atom in nine of ten, but about one magnetic run in fifty ended in another state."}, "notes": ["The hull is built from a list of measured and predicted phases of these elements, in the same method. Most of those were relaxed by a learned potential and then loosely by DFT, which in a few left the potential's cell as it was.", "The formation energy leaves out zero-point energy, which matters with so much hydrogen, and in our tests those of compounds rich in N–H bonds lay 0.06 to 0.19 eV per atom below their measured enthalpies.", "The cohesive energy is relative to free atoms, and not to free molecules.", "An organic compound can lie far above the hull and still keep, since its bonds change only over high barriers.", "The groups are judged by their atoms' distances, and leave out bonds to metals.", "A label such as C1 counts that element's sites, in the structure's order.", "The formation energy is relative to graphite, H₂ molecules, O₂ molecules, N₂ molecules and Cl₂ molecules.", "In a crystal of molecules, the gap in r²SCAN+rVV10 was typically 35 to 45% narrower than by G₀W₀ in our tests."], "caution": "Some of these results are doubtful; see the notes after them.", "structure": {"cell": {"a": 5.069, "b": 7.115, "c": 17.07}, "sites": [["C", "4a", 0.1461, 0.1334, 0.3771], ["C", "4a", 0.1485, 0.7174, 0.8931], ["C", "4a", 0.1746, 0.048, 0.2958], ["H", "4a", 0.0183, 0.9452, 0.2864], ["H", "4a", 0.0482, 0.6977, 0.1156], ["H", "4a", 0.0196, 0.8898, 0.4319], ["H", "4a", 0.0478, 0.4693, 0.8634], ["H", "4a", 0.1591, 0.1561, 0.2509], ["H", "4a", 0.1599, 0.0435, 0.4932], ["H", "4a", 0.1507, 0.0861, 0.9326], ["H", "4a", 0.1343, 0.0216, 0.7899], ["O", "4a", 0.0247, 0.2373, 0.5578], ["O", "4a", 0.179, 0.569, 0.8484], ["N", "4a", 0.1719, 0.986, 0.438], ["Cl", "4a", 0.1747, 0.759, 0.5996]], "relaxed_in": "r²SCAN+rVV10", "before_relaxation": {"source": "a measured one from the Crystallography Open Database", "space_group": "P2_12_12_1", "cell": {"a": 5.202, "b": 7.148, "c": 17.59}, "sites": [["C", "4a", 0.139, 0.1287, 0.379], ["C", "4a", 0.1537, 0.722, 0.8974], ["C", "4a", 0.1701, 0.0538, 0.2972], ["H", "4a", 0.029, 0.959, 0.287], ["H", "4a", 0.036, 0.685, 0.115], ["H", "4a", 0.041, 0.877, 0.425], ["H", "4a", 0.065, 0.466, 0.858], ["H", "4a", 0.147, 0.16, 0.26], ["H", "4a", 0.148, 0.029, 0.487], ["H", "4a", 0.152, 0.076, 0.93], ["H", "4a", 0.16, 0.005, 0.791], ["O", "4a", 0.0056, 0.2413, 0.5558], ["O", "4a", 0.1837, 0.5759, 0.8526], ["N", "4a", 0.1734, 0.9782, 0.4353], ["Cl", "4a", 0.1736, 0.7651, 0.5991]]}}, "values": {"formation_energy_eV_per_atom": -0.589, "energy_above_hull_meV_per_atom": 120, "cohesive_energy_eV_per_atom": 4.16, "band_gap_eV": 5.3, "gap_is_direct": false, "least_direct_gap_eV": 5.34, "density_g_per_cm3": 1.35, "volume_Å3_per_atom": 10.26, "magnetic_order": "none", "covalent_groups_of_non_metals_per_formula_unit": {"C3H8NO2": 1}, "dimensions_of_bonding": 0, "is_polar": false, "nearest_neighbours_Å": {"H–O": 1.01, "H–N": 1.03, "C–H": 1.09, "C–O": 1.22, "H–Cl": 1.98}, "neighbours": {"C1": "1 H at 1.09 Å, 1 N at 1.48 Å and 2 C at 1.51 and 1.52 Å", "C2": "2 O at 1.22 and 1.31 Å (125° apart) and 1 C at 1.51 Å", "C3": "3 H at 1.09 Å and 1 C at 1.52 Å", "H1, H2, H5 and H8": "1 C at 1.09 Å", "H3 and H7": "1 N at 1.04 Å, facing 1 Cl at 2.11 to 2.13 Å (N–H···Cl 166 to 168°)", "H4": "1 O at 1.01 Å, facing 1 Cl at 1.98 Å (O–H···Cl 173°)", "H6": "1 N at 1.03 Å, facing 1 O at 1.89 Å (N–H···O 148°)", "O1": "1 C at 1.22 Å", "O2": "1 H at 1.01 Å and 1 C at 1.31 Å", "N": "3 H (1 at 1.03 and 2 at 1.04 Å) and 1 C at 1.48 Å", "Cl": "1 H at 1.98 Å"}, "lowest_mixture_of_other_formulas": [{"formula": "H2O", "space_group": "R-3", "share_of_atoms": 0.4, "formation_energy_eV_per_atom": -1.067, "structure_is_from": "the Materials Project"}, {"formula": "NH4Cl", "space_group": "P-43m", "share_of_atoms": 0.4, "formation_energy_eV_per_atom": -0.706, "structure_is_from": "the Materials Project"}, {"formula": "C", "share_of_atoms": 0.2}], "energy_above_that_mixture_meV_per_atom": 120}, "measured": ["Measured at an unlisted temperature: a = 5.202 Å, b = 7.148 Å and c = 17.590 Å (Crystal Structure Communications 6, 745, 1977; COD 5000112). The relaxed volume is 5.9% smaller. In the measured cell, the relaxed fractional coordinates put every atom but H within 0.11 Å of its measured place, and every H within 0.19 Å. A measured place of H is often rough, above all where it was found with X-rays, which hardly see H and put it too near the atom that it is bonded to.", "Measured: volume 10.90 Å³/atom (diffraction)."], "notes_on_the_results": {"notes": ["DFT reaches this structure both by itself and after a learned potential has taken the relaxation's first steps. No distortion of lower symmetry was looked for, except any that an order of spins or orbitals brings, so the crystal may be unstable against one.", "Its volume ends 6% smaller than in the measured structure from which it began. The calculation leaves out thermal and zero-point expansion.", "The strongest bonds, judged by their lengths, form separate C₃H₈O₂N groups and single Cl atoms, and the shortest contact between those is H–O at 1.89 Å. That joins two of one kind of part, and not parts of different kinds. Between atoms other than H it is O–N at 2.82 Å.", "Learned potentials relaxed some other structures of this formula and put them higher, and DFT didn't calculate them, so one may still be lower. The nearest is in space group P2_1/c, and is estimated to lie about 40 meV per atom higher.", "The relaxed crystal is itself among the listed phases, and the Materials Project or the COD lists a sample in its space group.", "No moments survive from a start with parallel spins.", "The band gap is indirect, from Γ to a point near k = (0.38, 0, 0). The least direct gap lies at a point near k = (0.28, 0, 0). Here k is in the reciprocal axes of the conventional cell."]}, "run_times": {"relaxation_and_ground_state": ["The learned potential PET-MAD, first guess at the structure, which DFT may not use (60 atoms): 30 s on 4 vCPUs (Intel Xeon).", "r²SCAN+rVV10 single point, 2 runs (60 atoms, 16 k-points, spin-polarised): 48 to 70 s each on 4 vCPUs (Intel Xeon).", "r²SCAN+rVV10 relaxation, 3 runs (60 atoms): from 17 s (72 k-points, 2 steps) to 41 s (16 k-points, 13 steps) on 16 vCPUs, summing to 87 s.", "r²SCAN+rVV10 single point with band energies (60 atoms, 16 k-points, bands at 40 k-points): 25 s on 16 vCPUs (AMD EPYC).", "r²SCAN+rVV10 single point with band energies (60 atoms, 16 k-points, bands at 20 k-points): 3 s on one H100 GPU.", "Together these used 40 vCPU-minutes and 3 s of an H100."]}}